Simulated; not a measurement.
{"formula": "OsAl2", "space_group": "I4/mmm", "property": "elastic stiffness", "method": {"name": "r²SCAN, from the stresses under strains of about 1% with the atoms relaxed, at 0 K", "program": "our DFT code", "known_error": "In our tests of r²SCAN on semiconductors and insulators without moments, the bulk modulus was typically 6% from the measured one (167 crystals), and the shear modulus 4%, mostly too high (57)."}, "notes": ["The constants are the independent ones, in Voigt's notation, with x along a and y in the plane of a and b.", "The first three moduli are a polycrystal's, as Hill's means of Reuss's and Voigt's bounds, and they give the sound speeds and the Debye temperature. The hydrostatic bulk modulus is a single crystal's, in the limit of zero pressure. The minimum conductivity is Cahill's estimate of what vibrations alone would carry in the same solid fully disordered, at high temperature, and isn't the crystal's.", "An elastically stable crystal can still have unstable vibrations.", "The values leave out spin–orbit coupling.", "The remaining notes are on the crystal's structure and ground state.", "In an intermetallic compound, boride, carbide or silicide of a transition metal, the gap in r²SCAN can be too wide as well as too narrow."], "structure": {"cell": {"a": 3.157, "c": 8.31}, "sites": [["Os", "2a", 0, 0, 0], ["Al", "4e", 0, 0, 0.3387]], "relaxed_in": "r²SCAN", "starting_structure": "a calculated one from the Materials Project"}, "values": {"bulk_modulus_GPa": 206, "shear_modulus_GPa": 157, "young_modulus_GPa": 376, "poisson_ratio": 0.2, "elastically_stable": true, "elastic_constants_GPa": {"C11": 359, "C12": 132, "C13": 126, "C33": 365, "C44": 204, "C66": 170}, "density_g_per_cm3": 9.79, "hydrostatic_bulk_modulus_GPa": 206, "bulk_modulus_bounds_GPa": [206, 206], "shear_modulus_bounds_GPa": [152, 162], "universal_anisotropy_index": 0.33, "bulk_over_shear_modulus": 1.31, "young_moduli_along_x_y_z_GPa": [291, 291, 300], "linear_compressibilities_along_x_y_z_per_TPa": [1.62, 1.62, 1.62], "longitudinal_sound_speed_km_per_s": 6.51, "transverse_sound_speed_km_per_s": 4.01, "mean_sound_speed_km_per_s": 4.42, "debye_temperature_K": 549, "minimum_lattice_thermal_conductivity_W_per_m_K": 1.4}, "ground_state": {"method": "r²SCAN", "program": "our DFT code", "energy_above_hull_meV_per_atom": 0, "magnetic_order": "none"}, "notes_on_the_results": {"notes": ["The remaining notes are on the crystal's structure and ground state.", "An estimate puts this formula's other structure higher. It rests on a stored DFT result in VASP's r²SCAN+rVV10, shifted by a fit to the scale of our DFT code's r²SCAN. Only the shift depends on a structure that a learned potential relaxed."]}, "run_times": {"this_property": ["Our DFT code, r²SCAN relaxation in a fixed cell for the elastic constants, 4 runs (3 atoms, 1,200 k-points): from 12 s (2 steps) to 15 s (3 steps) on 4 vCPUs (AMD EPYC), summing to 55 s."]}}